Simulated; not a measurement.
{"formula": "Sr2IrSnN", "space_group": "P4/mmm", "property": "band gap", "method": {"name": "HSE06, without phonons or spin–orbit coupling", "program": "dft", "known_error": "In our tests HSE06 closed several narrow gaps, of up to 0.3 eV, and an optical one of 0.75 eV. A zero can also be false where the real crystal has a lower symmetry."}, "notes": ["The calculation keeps the crystal's symmetry, so it could miss a gap that needs orbitals or charges to order, or atoms to pair."], "values": {"band_gap_eV": 0.0, "band_gap_with_spin_orbit_eV": null}, "structure": {"cell": {"a": 5.658, "c": 3.742}, "sites": [["Sr", "2e", 0, 0.5, 0.5], ["Ir", "1a", 0, 0, 0], ["Sn", "1c", 0.5, 0.5, 0], ["N", "1b", 0, 0, 0.5]], "relaxed_in": "r²SCAN", "starting_structure": "a calculated one from the Alexandria database"}, "ground_state": {"method": "r²SCAN", "program": "dft", "energy_above_hull_meV_per_atom": 128, "band_gap_eV": 0.0, "band_gap_with_spin_orbit_eV": 0.0, "magnetic_order": "none"}, "notes_on_the_results": {"notes": ["HSE06 with spin–orbit coupling wasn't run, since so plain a metal would have no gap with it either."]}, "run_times": {"this_property": ["HSE06 single point with band energies (5 atoms, 175 k-points, bands at 5 k-points): 13 s on 16 vCPUs (AMD EPYC).", "HSE06 single point (5 atoms, 175 k-points): 10 s on 16 vCPUs (AMD EPYC).", "Together these used 6.1 vCPU-minutes."]}}